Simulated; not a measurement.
{"material": "amorphous Al₀.₈Nb₀.₂O₁.₇ on GaN", "family": "amorphous insulators on GaN and silicon carbide", "design": {"channel": "GaN", "host": "Al", "guest": "Nb", "share": 0.2, "nitrogen": 0}, "what": "one periodic stack of amorphous Al₀.₈Nb₀.₂O₁.₇ and GaN(0001), with two interfaces", "formula": "Al37Ga120Nb9H18N120O87", "method": "Quenched from the melt with the learned potential PET-MAD, and partly relaxed in r²SCAN with the channel's inner planes held. The barriers use this stack's line-up, HSE06 edges for the channel, and dielectric-dependent PBE0 edges for the vibrating glass. The channel is two mirrored halves, whose backs are capped with hydrogen and face each other across a gap.", "check_against_measurements": {"summary": "Barriers for holes were compared with 18 photoemission values from three groups, mostly of simple oxides on GaN. A change of insulator within one group's values was 0.63 eV off, against 1.03 eV for predicting no change, but among the metal oxides alone it was hardly better than predicting no change. Barriers for electrons failed the same check (1.6 eV off, no better than no change), and oxynitrides, the interface's own dipole and the other properties are unchecked.", "properties": {"barrier for holes": {"bar": "missed, with an error in a change of 0.63 eV, where 0.5 was allowed and predicting no change gives 1.03", "least_change_taken_as_resolved": "0.65 eV"}}, "failed": {"barrier for electrons": "an error in a change of 1.63 eV, against a bar of 0.50 and 1.60 for predicting no change"}}, "known_limit": "Against 12 measured cases on GaN and SiC, ten of this method's conduction edges were within about 0.8 eV, as often high as low. MgO's was about 3 eV too low, and that of an oxide of Al and Ti 1.5 eV too high. So a change in the barrier for electrons between insulators was no better than predicting none.", "caveats": ["By our own rule, a cell is partly crystallised if its cations' strongest Bragg peak is over half a perfect crystal's. Glassy ones have 0.15 to 0.4 of it, and some lie between.", "The hybrid's gaps of these glasses can miss those of real films by about 2 eV either way. Silica's is 9.9 eV against a measured 8.9 (Afanas'ev and Stesmans, 2000), and MgO's barriers on GaN are 2.3 eV for holes and 0.1 for electrons, against a measured 1.2 and 2.8 (Supardan and colleagues, 2019)."], "against_photoemission": "This very pair wasn't compared. In the check's Al₂O₃ on GaN, the insulator's conduction edge over the channel's valence edge is 0.13 eV above the median of 3 series of measurements (whose values span 0.8 eV), and the barrier for holes is within 0.1 eV of the median of 2 series of measurements (whose values span 0.8 eV). This design may miss by another amount.", "quench_ps": 14.1, "partly_crystallised": false, "strongest_bragg_peak_of_the_cations": 0.206, "barriers_ev": {"electrons": 1.893, "holes": 1.621}, "r2scan_gap_at_one_k_point_ev": 2.293, "largest_force_left_ev_angstrom": 0.049, "structure_from_learned_potential": {"lattice_angstrom": [[9.567, 5.524, 0.0], [-9.567, 5.524, 0.0], [0.0, 0.0, 45.358]], "sites_fractional": [["Ga", 0.0078, 0.4999, 0.6179], ["Ga", 0.1769, 0.8286, 0.6203], ["Ga", 0.0053, 0.0015, 0.6189], ["Ga", 0.1647, 0.3298, 0.6154], ["Ga", 0.3389, 0.6611, 0.6189], ["Ga", 0.3344, 0.1708, 0.6183], ["Ga", 0.5033, 0.5029, 0.6191], ["Ga", 0.6717, 0.8391, 0.6198], ["Ga", 0.502, 0.9975, 0.6188], ["Ga", 0.6669, 0.3347, 0.6186], ["Ga", 0.8363, 0.6731, 0.6193], ["Ga", 0.8375, 0.1707, 0.6188], ["N", 0.1742, 0.6654, 0.6037], ["N", 0.3365, 0.0013, 0.606], ["N", 0.1673, 0.163, 0.6028], ["N", 0.335, 0.4955, 0.6041], ["N", 0.5041, 0.8329, 0.6043], ["N", 0.5017, 0.3361, 0.6042], ["N", 0.6691, 0.6717, 0.6043], ["N", 0.8384, 0.0034, 0.6049], ["N", 0.6674, 0.1673, 0.6054], ["N", 0.8376, 0.5034, 0.6059], ["N", 0.009, 0.8336, 0.6063], ["N", 0.9979, 0.3318, 0.6025], ["Ga", 0.1678, 0.6666, 0.5612], ["Ga", 0.3335, 0.9998, 0.5621], ["Ga", 0.1666, 0.1656, 0.5607], ["Ga", 0.3341, 0.5, 0.5612], ["Ga", 0.5008, 0.833, 0.5615], ["Ga", 0.4998, 0.3338, 0.5614], ["Ga", 0.6668, 0.6676, 0.5616], ["Ga", 0.8339, 0.0005, 0.5617], ["Ga", 0.6667, 0.1667, 0.5618], ["Ga", 0.8339, 0.5006, 0.562], ["Ga", 0.0015, 0.8333, 0.5622], ["Ga", 0.9991, 0.333, 0.5605], ["N", 0.0, 0.5, 0.5472], ["N", 0.1667, 0.8333, 0.5472], ["N", 0.0, 0.0, 0.5472], ["N", 0.1667, 0.3333, 0.5472], ["N", 0.3333, 0.6667, 0.5472], ["N", 0.3333, 0.1667, 0.5472], ["N", 0.5, 0.5, 0.5472], ["N", 0.6667, 0.8333, 0.5472], ["N", 0.5, 0.0, 0.5472], ["N", 0.6667, 0.3333, 0.5472], ["N", 0.8333, 0.6667, 0.5472], ["N", 0.8333, 0.1667, 0.5472], ["Ga", 0.0, 0.5, 0.5041], ["Ga", 0.1667, 0.8333, 0.5041], ["Ga", 0.0, 0.0, 0.5041], ["Ga", 0.1667, 0.3333, 0.5041], ["Ga", 0.3333, 0.6667, 0.5041], ["Ga", 0.3333, 0.1667, 0.5041], ["Ga", 0.5, 0.5, 0.5041], ["Ga", 0.6667, 0.8333, 0.5041], ["Ga", 0.5, 0.0, 0.5041], ["Ga", 0.6667, 0.3333, 0.5041], ["Ga", 0.8333, 0.6667, 0.5041], ["Ga", 0.8333, 0.1667, 0.5041], ["N", 0.1667, 0.6667, 0.49], ["N", 0.3333, 1.0, 0.49], ["N", 0.1667, 0.1667, 0.49], ["N", 0.3333, 0.5, 0.49], ["N", 0.5, 0.8333, 0.49], ["N", 0.5, 0.3333, 0.49], ["N", 0.6667, 0.6667, 0.49], ["N", 0.8333, 1.0, 0.49], ["N", 0.6667, 0.1667, 0.49], ["N", 0.8333, 0.5, 0.49], ["N", 0.0, 0.8333, 0.49], ["N", 1.0, 0.3333, 0.49], ["Ga", 0.1667, 0.6667, 0.4468], ["Ga", 0.3333, 1.0, 0.4468], ["Ga", 0.1667, 0.1667, 0.4468], ["Ga", 0.3333, 0.5, 0.4468], ["Ga", 0.5, 0.8333, 0.4468], ["Ga", 0.5, 0.3333, 0.4468], ["Ga", 0.6667, 0.6667, 0.4468], ["Ga", 0.8333, 1.0, 0.4468], ["Ga", 0.6667, 0.1667, 0.4468], ["Ga", 0.8333, 0.5, 0.4468], ["Ga", 0.0, 0.8333, 0.4468], ["Ga", 1.0, 0.3333, 0.4468], ["N", 0.0, 0.5, 0.4327], ["N", 0.1667, 0.8333, 0.4327], ["N", 0.0, 0.0, 0.4327], ["N", 0.1667, 0.3333, 0.4327], ["N", 0.3333, 0.6667, 0.4327], ["N", 0.3333, 0.1667, 0.4327], ["N", 0.5, 0.5, 0.4327], ["N", 0.6667, 0.8333, 0.4327], ["N", 0.5, 0.0, 0.4327], ["N", 0.6667, 0.3333, 0.4327], ["N", 0.8333, 0.6667, 0.4327], ["N", 0.8333, 0.1667, 0.4327], ["Ga", 0.0, 0.5, 0.3895], ["Ga", 0.1667, 0.8333, 0.3895], ["Ga", 0.0, 0.0, 0.3895], ["Ga", 0.1667, 0.3333, 0.3895], ["Ga", 0.3333, 0.6667, 0.3895], ["Ga", 0.3333, 0.1667, 0.3895], ["Ga", 0.5, 0.5, 0.3895], ["Ga", 0.6667, 0.8333, 0.3895], ["Ga", 0.5, 0.0, 0.3895], ["Ga", 0.6667, 0.3333, 0.3895], ["Ga", 0.8333, 0.6667, 0.3895], ["Ga", 0.8333, 0.1667, 0.3895], ["N", 0.1667, 0.6667, 0.3754], ["N", 0.3333, 1.0, 0.3754], ["N", 0.1667, 0.1667, 0.3754], ["N", 0.3333, 0.5, 0.3754], ["N", 0.5, 0.8333, 0.3754], ["N", 0.5, 0.3333, 0.3754], ["N", 0.6667, 0.6667, 0.3754], ["N", 0.8333, 1.0, 0.3754], ["N", 0.6667, 0.1667, 0.3754], ["N", 0.8333, 0.5, 0.3754], ["N", 0.0, 0.8333, 0.3754], ["N", 1.0, 0.3333, 0.3754], ["H", 0.3333, 1.0, 0.3529], ["H", 0.1667, 0.1667, 0.3529], ["H", 0.3333, 0.5, 0.3529], ["H", 0.5, 0.8333, 0.3529], ["H", 0.6667, 0.6667, 0.3529], ["H", 0.6667, 0.1667, 0.3529], ["H", 0.8333, 0.5, 0.3529], ["H", 0.0, 0.8333, 0.3529], ["H", 1.0, 0.3333, 0.3529], ["Ga", 0.0047, 0.4978, 0.9983], ["Ga", 0.1628, 0.8305, 1.0], ["Ga", 0.9979, 0.0046, 0.001], ["Ga", 0.1678, 0.3365, 0.9992], ["Ga", 0.3339, 0.6644, 0.9999], ["Ga", 0.3265, 0.164, 0.9991], ["Ga", 0.4977, 0.4968, 0.0007], ["Ga", 0.668, 0.8346, 0.0041], ["Ga", 0.5012, 0.0063, 0.9987], ["Ga", 0.6671, 0.3337, 0.0016], ["Ga", 0.8337, 0.6633, 0.9975], ["Ga", 0.8297, 0.1724, 0.0043], ["N", 0.1696, 0.6685, 0.0138], ["N", 0.3298, 0.9984, 0.0134], ["N", 0.1648, 0.1656, 0.0149], ["N", 0.3346, 0.501, 0.015], ["N", 0.4999, 0.8378, 0.0135], ["N", 0.4952, 0.3289, 0.0135], ["N", 0.6691, 0.6659, 0.0143], ["N", 0.8324, 0.0027, 0.0156], ["N", 0.6606, 0.1674, 0.0163], ["N", 0.8378, 0.5014, 0.0136], ["N", 0.9958, 0.8334, 0.0125], ["N", 0.0017, 0.3327, 0.0152], ["Ga", 0.1672, 0.6668, 0.0568], ["Ga", 0.3331, 1.0, 0.0566], ["Ga", 0.1671, 0.167, 0.0572], ["Ga", 0.3333, 0.4999, 0.0573], ["Ga", 0.4991, 0.8342, 0.057], ["Ga", 0.4988, 0.3321, 0.057], ["Ga", 0.6676, 0.6657, 0.0573], ["Ga", 0.8341, 0.0007, 0.0583], ["Ga", 0.665, 0.1663, 0.0583], ["Ga", 0.835, 0.5007, 0.0567], ["Ga", 0.9991, 0.833, 0.0566], ["Ga", 0.0016, 0.3343, 0.0576], ["N", 0.0, 0.5, 0.0714], ["N", 0.1667, 0.8333, 0.0714], ["N", 0.0, 0.0, 0.0714], ["N", 0.1667, 0.3333, 0.0714], ["N", 0.3333, 0.6667, 0.0714], ["N", 0.3333, 0.1667, 0.0714], ["N", 0.5, 0.5, 0.0714], ["N", 0.6667, 0.8333, 0.0714], ["N", 0.5, 0.0, 0.0714], ["N", 0.6667, 0.3333, 0.0714], ["N", 0.8333, 0.6667, 0.0714], ["N", 0.8333, 0.1667, 0.0714], ["Ga", 0.0, 0.5, 0.1145], ["Ga", 0.1667, 0.8333, 0.1145], ["Ga", 0.0, 0.0, 0.1145], ["Ga", 0.1667, 0.3333, 0.1145], ["Ga", 0.3333, 0.6667, 0.1145], ["Ga", 0.3333, 0.1667, 0.1145], ["Ga", 0.5, 0.5, 0.1145], ["Ga", 0.6667, 0.8333, 0.1145], ["Ga", 0.5, 0.0, 0.1145], ["Ga", 0.6667, 0.3333, 0.1145], ["Ga", 0.8333, 0.6667, 0.1145], ["Ga", 0.8333, 0.1667, 0.1145], ["N", 0.1667, 0.6667, 0.1286], ["N", 0.3333, 1.0, 0.1286], ["N", 0.1667, 0.1667, 0.1286], ["N", 0.3333, 0.5, 0.1286], ["N", 0.5, 0.8333, 0.1286], ["N", 0.5, 0.3333, 0.1286], ["N", 0.6667, 0.6667, 0.1286], ["N", 0.8333, 1.0, 0.1286], ["N", 0.6667, 0.1667, 0.1286], ["N", 0.8333, 0.5, 0.1286], ["N", 0.0, 0.8333, 0.1286], ["N", 1.0, 0.3333, 0.1286], ["Ga", 0.1667, 0.6667, 0.1718], ["Ga", 0.3333, 1.0, 0.1718], ["Ga", 0.1667, 0.1667, 0.1718], ["Ga", 0.3333, 0.5, 0.1718], ["Ga", 0.5, 0.8333, 0.1718], ["Ga", 0.5, 0.3333, 0.1718], ["Ga", 0.6667, 0.6667, 0.1718], ["Ga", 0.8333, 1.0, 0.1718], ["Ga", 0.6667, 0.1667, 0.1718], ["Ga", 0.8333, 0.5, 0.1718], ["Ga", 0.0, 0.8333, 0.1718], ["Ga", 1.0, 0.3333, 0.1718], ["N", 0.0, 0.5, 0.1859], ["N", 0.1667, 0.8333, 0.1859], ["N", 0.0, 0.0, 0.1859], ["N", 0.1667, 0.3333, 0.1859], ["N", 0.3333, 0.6667, 0.1859], ["N", 0.3333, 0.1667, 0.1859], ["N", 0.5, 0.5, 0.1859], ["N", 0.6667, 0.8333, 0.1859], ["N", 0.5, 0.0, 0.1859], ["N", 0.6667, 0.3333, 0.1859], ["N", 0.8333, 0.6667, 0.1859], ["N", 0.8333, 0.1667, 0.1859], ["Ga", 0.0, 0.5, 0.229], ["Ga", 0.1667, 0.8333, 0.229], ["Ga", 0.0, 0.0, 0.229], ["Ga", 0.1667, 0.3333, 0.229], ["Ga", 0.3333, 0.6667, 0.229], ["Ga", 0.3333, 0.1667, 0.229], ["Ga", 0.5, 0.5, 0.229], ["Ga", 0.6667, 0.8333, 0.229], ["Ga", 0.5, 0.0, 0.229], ["Ga", 0.6667, 0.3333, 0.229], ["Ga", 0.8333, 0.6667, 0.229], ["Ga", 0.8333, 0.1667, 0.229], ["N", 0.1667, 0.6667, 0.2432], ["N", 0.3333, 1.0, 0.2432], ["N", 0.1667, 0.1667, 0.2432], ["N", 0.3333, 0.5, 0.2432], ["N", 0.5, 0.8333, 0.2432], ["N", 0.5, 0.3333, 0.2432], ["N", 0.6667, 0.6667, 0.2432], ["N", 0.8333, 1.0, 0.2432], ["N", 0.6667, 0.1667, 0.2432], ["N", 0.8333, 0.5, 0.2432], ["N", 0.0, 0.8333, 0.2432], ["N", 1.0, 0.3333, 0.2432], ["H", 0.3333, 1.0, 0.2656], ["H", 0.1667, 0.1667, 0.2656], ["H", 0.3333, 0.5, 0.2656], ["H", 0.5, 0.8333, 0.2656], ["H", 0.6667, 0.6667, 0.2656], ["H", 0.6667, 0.1667, 0.2656], ["H", 0.8333, 0.5, 0.2656], ["H", 0.0, 0.8333, 0.2656], ["H", 1.0, 0.3333, 0.2656], ["O", 0.4728, 0.5876, 0.8025], ["O", 0.446, 0.334, 0.8103], ["O", 0.9546, 0.5359, 0.7686], ["O", 0.0508, 0.7746, 0.7065], ["Al", 0.4918, 0.6305, 0.6867], ["O", 0.8289, 0.1867, 0.6609], ["Al", 0.0359, 0.0095, 0.8131], ["O", 0.079, 0.9821, 0.7552], ["O", 0.5375, 0.855, 0.8106], ["O", 0.6991, 0.8496, 0.9616], ["Al", 0.9223, 0.6675, 0.79], ["O", 0.1281, 0.4185, 0.9008], ["Nb", 0.0577, 0.6304, 0.6863], ["O", 0.6342, 0.3436, 0.6587], ["Nb", 0.691, 0.2165, 0.9304], ["O", 0.8464, 0.6436, 0.9556], ["O", 0.5103, 0.9695, 0.6594], ["O", 0.0315, 0.6219, 0.9121], ["Nb", 0.4012, 0.9753, 0.8714], ["Al", 0.8838, 0.1803, 0.7877], ["O", 0.1589, 0.8362, 0.9583], ["O", 0.579, 0.1395, 0.8949], ["O", 0.1199, 0.2859, 0.6537], ["O", 0.9779, 0.342, 0.8094], ["O", 0.2811, 0.1191, 0.9575], ["Al", 0.8624, 0.4152, 0.7392], ["O", 0.7656, 0.0557, 0.9154], ["O", 0.2588, 0.3682, 0.8502], ["Al", 0.6773, 0.497, 0.939], ["O", 0.5717, 0.9487, 0.8643], ["Al", 0.6783, 0.0283, 0.6765], ["O", 0.1283, 0.1713, 0.9069], ["Al", 0.1377, 0.1639, 0.6765], ["O", 0.453, 0.0802, 0.7069], ["O", 0.5219, 0.654, 0.8575], ["Al", 0.7994, 0.5237, 0.8389], ["O", 0.4129, 0.225, 0.7562], ["O", 0.8025, 0.7066, 0.6585], ["O", 0.5496, 0.1923, 0.8011], ["O", 0.2144, 0.3276, 0.9619], ["O", 0.9761, 0.4368, 0.7078], ["Al", 0.5807, 0.133, 0.7337], ["O", 0.5456, 0.7899, 0.9093], ["O", 0.7809, 0.5172, 0.719], ["O", 0.936, 0.0508, 0.7874], ["O", 0.0003, 0.8559, 0.9074], ["O", 0.6934, 0.8522, 0.7593], ["Al", 0.0009, 0.3253, 0.6762], ["O", 0.7403, 0.1271, 0.8121], ["Al", 0.8227, 0.0273, 0.9487], ["Al", 0.3067, 0.6132, 0.7331], ["Al", 0.6708, 0.6563, 0.8759], ["O", 0.2434, 0.6835, 0.7062], ["O", 0.5103, 0.7988, 0.7021], ["Al", 0.3887, 0.1782, 0.6918], ["O", 0.158, 0.8757, 0.8579], ["O", 0.6793, 0.3449, 0.9611], ["Al", 0.0906, 0.3162, 0.7382], ["O", 0.9414, 0.8275, 0.819], ["Al", 0.5794, 0.8923, 0.7363], ["O", 0.0626, 0.4912, 0.9621], ["O", 0.3239, 0.7753, 0.8581], ["Al", 0.6868, 0.9316, 0.8886], ["O", 0.6419, 0.6123, 0.9139], ["Al", 0.2339, 0.1404, 0.7647], ["Al", 0.1584, 0.1712, 0.9448], ["Nb", 0.9796, 0.8635, 0.8667], ["O", 0.777, 0.85, 0.8757], ["O", 0.124, 0.7945, 0.7888], ["Al", 0.0094, 0.7364, 0.9329], ["O", 0.3055, 0.1809, 0.6579], ["Al", 0.4125, 0.3835, 0.7358], ["O", 0.5515, 0.5213, 0.9614], ["Al", 0.3747, 0.803, 0.6779], ["Al", 0.0744, 0.9348, 0.7181], ["Al", 0.3169, 0.9859, 0.9448], ["Nb", 0.1758, 0.756, 0.8238], ["Al", 0.8815, 0.9093, 0.7567], ["O", 0.2266, 0.2875, 0.7515], ["O", 0.0019, 0.9969, 0.6608], ["O", 0.3885, 0.6683, 0.6581], ["O", 0.8834, 0.5542, 0.6681], ["Nb", 0.1018, 0.2727, 0.8775], ["O", 0.3749, 0.5142, 0.7159], ["O", 0.7134, 0.8953, 0.6614], ["O", 0.7527, 0.3528, 0.8526], ["O", 0.3752, 0.9682, 0.8225], ["Nb", 0.6891, 0.5079, 0.6803], ["O", 0.6431, 0.3698, 0.9111], ["Al", 0.0762, 0.4966, 0.7866], ["O", 0.9858, 0.0462, 0.96], ["O", 0.2099, 0.7863, 0.6594], ["Nb", 0.4391, 0.4665, 0.8333], ["O", 0.8632, 0.3325, 0.9188], ["O", 0.2132, 0.618, 0.81], ["O", 0.7838, 0.1484, 0.965], ["O", 0.6566, 0.6547, 0.7056], ["O", 0.0377, 0.051, 0.8518], ["O", 0.318, 0.9502, 0.9073], ["O", 0.066, 0.4897, 0.6558], ["O", 0.8999, 0.9126, 0.715], ["Al", 0.5847, 0.3467, 0.7788], ["O", 0.3966, 0.6626, 0.9616], ["Al", 0.038, 0.48, 0.9244], ["O", 0.429, 0.1643, 0.8582], ["Al", 0.4791, 0.7817, 0.8456], ["O", 0.7414, 0.511, 0.8022], ["O", 0.6872, 0.2983, 0.7507], ["O", 0.4325, 0.7377, 0.7556], ["O", 0.4867, 0.0362, 0.9584], ["O", 0.8485, 0.7323, 0.7622], ["Al", 0.8396, 0.8608, 0.678], ["Al", 0.8405, 0.2687, 0.8372], ["Al", 0.5539, 0.0298, 0.8004], ["O", 0.2173, 0.1005, 0.8037], ["O", 0.491, 0.355, 0.7034], ["O", 0.9808, 0.6083, 0.828], ["O", 0.8274, 0.6582, 0.8647], ["O", 0.9228, 0.2199, 0.8641], ["O", 0.6803, 0.0575, 0.7146], ["O", 0.1679, 0.4879, 0.7547], ["Al", 0.5428, 0.7459, 0.7834], ["O", 0.9222, 0.2633, 0.7537], ["O", 0.5826, 0.4604, 0.8598], ["Nb", 0.5505, 0.6913, 0.9406], ["O", 0.5491, 0.0064, 0.7615], ["Al", 0.5939, 0.3025, 0.8748], ["O", 0.5671, 0.4868, 0.7579], ["Al", 0.3878, 0.1443, 0.8187], ["Al", 0.7144, 0.6117, 0.739], ["O", 0.532, 0.531, 0.6596], ["O", 0.0581, 0.2411, 0.7031], ["O", 0.2068, 0.0982, 0.7055]]}, "structure_after_r2scan": {"lattice_angstrom": [[9.567, 5.524, 0.0], [-9.567, 5.524, 0.0], [0.0, 0.0, 45.358]], "sites_fractional": [["Ga", 0.0064, 0.5002, 0.6178], ["Ga", 0.175, 0.829, 0.6201], ["Ga", 0.0038, 0.002, 0.6189], ["Ga", 0.1631, 0.33, 0.6154], ["Ga", 0.3373, 0.6613, 0.6187], ["Ga", 0.333, 0.1714, 0.6184], ["Ga", 0.5018, 0.5031, 0.6189], ["Ga", 0.6703, 0.8389, 0.6197], ["Ga", 0.5003, 0.9973, 0.6187], ["Ga", 0.6659, 0.3353, 0.6184], ["Ga", 0.8351, 0.6731, 0.6193], ["Ga", 0.8364, 0.1709, 0.6189], ["N", 0.1729, 0.6658, 0.6036], ["N", 0.3352, 0.0017, 0.606], ["N", 0.166, 0.1634, 0.6028], ["N", 0.3336, 0.4957, 0.6041], ["N", 0.5029, 0.8329, 0.6042], ["N", 0.5005, 0.3363, 0.6041], ["N", 0.6681, 0.6718, 0.6042], ["N", 0.8373, 0.0037, 0.6049], ["N", 0.6662, 0.1675, 0.6054], ["N", 0.8366, 0.504, 0.6057], ["N", 0.0076, 0.8341, 0.6063], ["N", 0.9965, 0.3324, 0.6024], ["Ga", 0.1677, 0.6667, 0.5612], ["Ga", 0.3334, 0.0001, 0.5621], ["Ga", 0.1664, 0.1656, 0.5607], ["Ga", 0.3339, 0.4999, 0.5612], ["Ga", 0.5008, 0.8331, 0.5615], ["Ga", 0.4997, 0.334, 0.5614], ["Ga", 0.6666, 0.6677, 0.5615], ["Ga", 0.8338, 0.0006, 0.5617], ["Ga", 0.6666, 0.1668, 0.5618], ["Ga", 0.8339, 0.5008, 0.562], ["Ga", 0.0014, 0.8334, 0.5622], ["Ga", 0.9989, 0.333, 0.5605], ["N", 0.0, 0.5, 0.5472], ["N", 0.1667, 0.8333, 0.5472], ["N", 0.0, 0.0, 0.5472], ["N", 0.1667, 0.3333, 0.5472], ["N", 0.3333, 0.6667, 0.5472], ["N", 0.3333, 0.1667, 0.5472], ["N", 0.5, 0.5, 0.5472], ["N", 0.6667, 0.8333, 0.5472], ["N", 0.5, 0.0, 0.5472], ["N", 0.6667, 0.3333, 0.5472], ["N", 0.8333, 0.6667, 0.5472], ["N", 0.8333, 0.1667, 0.5472], ["Ga", 0.0, 0.5, 0.5041], ["Ga", 0.1667, 0.8333, 0.5041], ["Ga", 0.0, 0.0, 0.5041], ["Ga", 0.1667, 0.3333, 0.5041], ["Ga", 0.3333, 0.6667, 0.5041], ["Ga", 0.3333, 0.1667, 0.5041], ["Ga", 0.5, 0.5, 0.5041], ["Ga", 0.6667, 0.8333, 0.5041], ["Ga", 0.5, 0.0, 0.5041], ["Ga", 0.6667, 0.3333, 0.5041], ["Ga", 0.8333, 0.6667, 0.5041], ["Ga", 0.8333, 0.1667, 0.5041], ["N", 0.1667, 0.6667, 0.49], ["N", 0.3333, 1.0, 0.49], ["N", 0.1667, 0.1667, 0.49], ["N", 0.3333, 0.5, 0.49], ["N", 0.5, 0.8333, 0.49], ["N", 0.5, 0.3333, 0.49], ["N", 0.6667, 0.6667, 0.49], ["N", 0.8333, 1.0, 0.49], ["N", 0.6667, 0.1667, 0.49], ["N", 0.8333, 0.5, 0.49], ["N", 0.0, 0.8333, 0.49], ["N", 1.0, 0.3333, 0.49], ["Ga", 0.1667, 0.6667, 0.4468], ["Ga", 0.3333, 1.0, 0.4468], ["Ga", 0.1667, 0.1667, 0.4468], ["Ga", 0.3333, 0.5, 0.4468], ["Ga", 0.5, 0.8333, 0.4468], ["Ga", 0.5, 0.3333, 0.4468], ["Ga", 0.6667, 0.6667, 0.4468], ["Ga", 0.8333, 1.0, 0.4468], ["Ga", 0.6667, 0.1667, 0.4468], ["Ga", 0.8333, 0.5, 0.4468], ["Ga", 0.0, 0.8333, 0.4468], ["Ga", 1.0, 0.3333, 0.4468], ["N", 0.0, 0.5, 0.4327], ["N", 0.1667, 0.8333, 0.4327], ["N", 0.0, 0.0, 0.4327], ["N", 0.1667, 0.3333, 0.4327], ["N", 0.3333, 0.6667, 0.4327], ["N", 0.3333, 0.1667, 0.4327], ["N", 0.5, 0.5, 0.4327], ["N", 0.6667, 0.8333, 0.4327], ["N", 0.5, 0.0, 0.4327], ["N", 0.6667, 0.3333, 0.4327], ["N", 0.8333, 0.6667, 0.4327], ["N", 0.8333, 0.1667, 0.4327], ["Ga", 0.0, 0.5, 0.3895], ["Ga", 0.1667, 0.8333, 0.3895], ["Ga", 0.0, 0.0, 0.3895], ["Ga", 0.1667, 0.3333, 0.3895], ["Ga", 0.3333, 0.6667, 0.3895], ["Ga", 0.3333, 0.1667, 0.3895], ["Ga", 0.5, 0.5, 0.3895], ["Ga", 0.6667, 0.8333, 0.3895], ["Ga", 0.5, 0.0, 0.3895], ["Ga", 0.6667, 0.3333, 0.3895], ["Ga", 0.8333, 0.6667, 0.3895], ["Ga", 0.8333, 0.1667, 0.3895], ["N", 0.1667, 0.6667, 0.3754], ["N", 0.3333, 1.0, 0.3754], ["N", 0.1667, 0.1667, 0.3754], ["N", 0.3333, 0.5, 0.3754], ["N", 0.5, 0.8333, 0.3754], ["N", 0.5, 0.3333, 0.3754], ["N", 0.6667, 0.6667, 0.3754], ["N", 0.8333, 1.0, 0.3754], ["N", 0.6667, 0.1667, 0.3754], ["N", 0.8333, 0.5, 0.3754], ["N", 0.0, 0.8333, 0.3754], ["N", 1.0, 0.3333, 0.3754], ["H", 0.3333, 1.0, 0.3529], ["H", 0.1667, 0.1667, 0.3529], ["H", 0.3333, 0.5, 0.3529], ["H", 0.5, 0.8333, 0.3529], ["H", 0.6667, 0.6667, 0.3529], ["H", 0.6667, 0.1667, 0.3529], ["H", 0.8333, 0.5, 0.3529], ["H", 0.0, 0.8333, 0.3529], ["H", 1.0, 0.3333, 0.3529], ["Ga", 0.0037, 0.4972, 0.9982], ["Ga", 0.1616, 0.8295, 0.9996], ["Ga", 0.9969, 0.004, 0.0009], ["Ga", 0.1671, 0.3357, 0.9987], ["Ga", 0.3335, 0.664, 0.9998], ["Ga", 0.3256, 0.1629, 0.9989], ["Ga", 0.4973, 0.4966, 0.0009], ["Ga", 0.667, 0.8338, 0.0038], ["Ga", 0.5002, 0.0059, 0.9984], ["Ga", 0.6667, 0.3337, 0.0016], ["Ga", 0.8327, 0.6626, 0.9975], ["Ga", 0.8286, 0.1716, 0.0037], ["N", 0.1687, 0.6679, 0.0135], ["N", 0.3289, 0.9977, 0.0132], ["N", 0.1645, 0.1652, 0.0147], ["N", 0.3337, 0.5, 0.0148], ["N", 0.4995, 0.8377, 0.0134], ["N", 0.4945, 0.3281, 0.0135], ["N", 0.6687, 0.6657, 0.0143], ["N", 0.8315, 0.0022, 0.0154], ["N", 0.66, 0.167, 0.016], ["N", 0.8372, 0.5012, 0.0136], ["N", 0.9952, 0.833, 0.0124], ["N", 0.0007, 0.332, 0.0149], ["Ga", 0.167, 0.6666, 0.0567], ["Ga", 0.3329, 1.0, 0.0565], ["Ga", 0.1669, 0.1671, 0.0571], ["Ga", 0.333, 0.4997, 0.0573], ["Ga", 0.499, 0.8343, 0.057], ["Ga", 0.4986, 0.3319, 0.057], ["Ga", 0.6676, 0.6659, 0.0573], ["Ga", 0.8339, 0.0007, 0.0582], ["Ga", 0.6649, 0.1663, 0.0582], ["Ga", 0.8349, 0.5007, 0.0567], ["Ga", 0.9989, 0.8329, 0.0565], ["Ga", 0.0013, 0.334, 0.0573], ["N", 0.0, 0.5, 0.0714], ["N", 0.1667, 0.8333, 0.0714], ["N", 0.0, 0.0, 0.0714], ["N", 0.1667, 0.3333, 0.0714], ["N", 0.3333, 0.6667, 0.0714], ["N", 0.3333, 0.1667, 0.0714], ["N", 0.5, 0.5, 0.0714], ["N", 0.6667, 0.8333, 0.0714], ["N", 0.5, 0.0, 0.0714], ["N", 0.6667, 0.3333, 0.0714], ["N", 0.8333, 0.6667, 0.0714], ["N", 0.8333, 0.1667, 0.0714], ["Ga", 0.0, 0.5, 0.1145], ["Ga", 0.1667, 0.8333, 0.1145], ["Ga", 0.0, 0.0, 0.1145], ["Ga", 0.1667, 0.3333, 0.1145], ["Ga", 0.3333, 0.6667, 0.1145], ["Ga", 0.3333, 0.1667, 0.1145], ["Ga", 0.5, 0.5, 0.1145], ["Ga", 0.6667, 0.8333, 0.1145], ["Ga", 0.5, 0.0, 0.1145], ["Ga", 0.6667, 0.3333, 0.1145], ["Ga", 0.8333, 0.6667, 0.1145], ["Ga", 0.8333, 0.1667, 0.1145], ["N", 0.1667, 0.6667, 0.1286], ["N", 0.3333, 1.0, 0.1286], ["N", 0.1667, 0.1667, 0.1286], ["N", 0.3333, 0.5, 0.1286], ["N", 0.5, 0.8333, 0.1286], ["N", 0.5, 0.3333, 0.1286], ["N", 0.6667, 0.6667, 0.1286], ["N", 0.8333, 1.0, 0.1286], ["N", 0.6667, 0.1667, 0.1286], ["N", 0.8333, 0.5, 0.1286], ["N", 0.0, 0.8333, 0.1286], ["N", 1.0, 0.3333, 0.1286], ["Ga", 0.1667, 0.6667, 0.1718], ["Ga", 0.3333, 1.0, 0.1718], ["Ga", 0.1667, 0.1667, 0.1718], ["Ga", 0.3333, 0.5, 0.1718], ["Ga", 0.5, 0.8333, 0.1718], ["Ga", 0.5, 0.3333, 0.1718], ["Ga", 0.6667, 0.6667, 0.1718], ["Ga", 0.8333, 1.0, 0.1718], ["Ga", 0.6667, 0.1667, 0.1718], ["Ga", 0.8333, 0.5, 0.1718], ["Ga", 0.0, 0.8333, 0.1718], ["Ga", 1.0, 0.3333, 0.1718], ["N", 0.0, 0.5, 0.1859], ["N", 0.1667, 0.8333, 0.1859], ["N", 0.0, 0.0, 0.1859], ["N", 0.1667, 0.3333, 0.1859], ["N", 0.3333, 0.6667, 0.1859], ["N", 0.3333, 0.1667, 0.1859], ["N", 0.5, 0.5, 0.1859], ["N", 0.6667, 0.8333, 0.1859], ["N", 0.5, 0.0, 0.1859], ["N", 0.6667, 0.3333, 0.1859], ["N", 0.8333, 0.6667, 0.1859], ["N", 0.8333, 0.1667, 0.1859], ["Ga", 0.0, 0.5, 0.229], ["Ga", 0.1667, 0.8333, 0.229], ["Ga", 0.0, 0.0, 0.229], ["Ga", 0.1667, 0.3333, 0.229], ["Ga", 0.3333, 0.6667, 0.229], ["Ga", 0.3333, 0.1667, 0.229], ["Ga", 0.5, 0.5, 0.229], ["Ga", 0.6667, 0.8333, 0.229], ["Ga", 0.5, 0.0, 0.229], ["Ga", 0.6667, 0.3333, 0.229], ["Ga", 0.8333, 0.6667, 0.229], ["Ga", 0.8333, 0.1667, 0.229], ["N", 0.1667, 0.6667, 0.2432], ["N", 0.3333, 1.0, 0.2432], ["N", 0.1667, 0.1667, 0.2432], ["N", 0.3333, 0.5, 0.2432], ["N", 0.5, 0.8333, 0.2432], ["N", 0.5, 0.3333, 0.2432], ["N", 0.6667, 0.6667, 0.2432], ["N", 0.8333, 1.0, 0.2432], ["N", 0.6667, 0.1667, 0.2432], ["N", 0.8333, 0.5, 0.2432], ["N", 0.0, 0.8333, 0.2432], ["N", 1.0, 0.3333, 0.2432], ["H", 0.3333, 1.0, 0.2656], ["H", 0.1667, 0.1667, 0.2656], ["H", 0.3333, 0.5, 0.2656], ["H", 0.5, 0.8333, 0.2656], ["H", 0.6667, 0.6667, 0.2656], ["H", 0.6667, 0.1667, 0.2656], ["H", 0.8333, 0.5, 0.2656], ["H", 0.0, 0.8333, 0.2656], ["H", 1.0, 0.3333, 0.2656], ["O", 0.4609, 0.5818, 0.8025], ["O", 0.4407, 0.3314, 0.8104], ["O", 0.9485, 0.5362, 0.7682], ["O", 0.048, 0.7775, 0.7064], ["Al", 0.4849, 0.6296, 0.6868], ["O", 0.8244, 0.1875, 0.6608], ["Al", 0.0309, 0.0009, 0.8133], ["O", 0.0755, 0.9829, 0.7552], ["O", 0.5303, 0.8508, 0.81], ["O", 0.6962, 0.8463, 0.9614], ["Al", 0.9185, 0.6694, 0.7905], ["O", 0.1187, 0.4142, 0.8999], ["Nb", 0.0528, 0.6318, 0.6864], ["O", 0.6337, 0.3505, 0.6582], ["Nb", 0.6858, 0.2132, 0.9307], ["O", 0.8436, 0.6413, 0.9556], ["O", 0.5057, 0.9681, 0.6591], ["O", 0.0235, 0.6178, 0.9113], ["Nb", 0.4019, 0.974, 0.8714], ["Al", 0.8782, 0.1721, 0.7883], ["O", 0.1562, 0.834, 0.9578], ["O", 0.5762, 0.1353, 0.8946], ["O", 0.1144, 0.2859, 0.6534], ["O", 0.9675, 0.3372, 0.8091], ["O", 0.2788, 0.1182, 0.957], ["Al", 0.8522, 0.4262, 0.7381], ["O", 0.7664, 0.0511, 0.9148], ["O", 0.2473, 0.3596, 0.8497], ["Al", 0.6735, 0.4942, 0.9392], ["O", 0.57, 0.9449, 0.8642], ["Al", 0.6735, 0.0286, 0.6764], ["O", 0.1239, 0.1679, 0.9066], ["Al", 0.1347, 0.1666, 0.6764], ["O", 0.4522, 0.0847, 0.7065], ["O", 0.516, 0.6495, 0.8571], ["Al", 0.7967, 0.5183, 0.838], ["O", 0.4087, 0.2265, 0.7562], ["O", 0.797, 0.7096, 0.6581], ["O", 0.544, 0.1894, 0.8005], ["O", 0.2053, 0.3248, 0.961], ["O", 0.9645, 0.4368, 0.7077], ["Al", 0.5786, 0.1324, 0.7335], ["O", 0.5434, 0.787, 0.9092], ["O", 0.7757, 0.5243, 0.7191], ["O", 0.9276, 0.0408, 0.7886], ["O", 0.9936, 0.8514, 0.9076], ["O", 0.6851, 0.8459, 0.7589], ["Al", 0.9959, 0.326, 0.6765], ["O", 0.7326, 0.1206, 0.812], ["Al", 0.8197, 0.0232, 0.9483], ["Al", 0.2965, 0.6078, 0.7334], ["Al", 0.6626, 0.647, 0.8757], ["O", 0.2366, 0.6803, 0.7061], ["O", 0.5036, 0.7979, 0.7019], ["Al", 0.3852, 0.1812, 0.692], ["O", 0.1467, 0.864, 0.8575], ["O", 0.6763, 0.3432, 0.9611], ["Al", 0.0829, 0.3091, 0.739], ["O", 0.9353, 0.819, 0.8183], ["Al", 0.5717, 0.8893, 0.7361], ["O", 0.0543, 0.4896, 0.9614], ["O", 0.3224, 0.7736, 0.858], ["Al", 0.685, 0.9263, 0.8883], ["O", 0.6382, 0.6085, 0.9139], ["Al", 0.2304, 0.1402, 0.7652], ["Al", 0.1537, 0.1681, 0.9444], ["Nb", 0.9714, 0.8545, 0.8669], ["O", 0.7698, 0.8409, 0.8748], ["O", 0.1241, 0.7939, 0.7889], ["Al", 0.005, 0.7329, 0.9328], ["O", 0.3036, 0.1842, 0.6579], ["Al", 0.4069, 0.383, 0.736], ["O", 0.5481, 0.5186, 0.9615], ["Al", 0.3691, 0.8016, 0.6779], ["Al", 0.0702, 0.937, 0.7181], ["Al", 0.3135, 0.9839, 0.9443], ["Nb", 0.1734, 0.7526, 0.8237], ["Al", 0.8761, 0.9087, 0.7571], ["O", 0.2222, 0.2864, 0.752], ["O", 0.9989, 0.9984, 0.6608], ["O", 0.3828, 0.6673, 0.658], ["O", 0.8804, 0.5603, 0.6676], ["Nb", 0.0931, 0.2669, 0.8773], ["O", 0.3681, 0.5126, 0.7159], ["O", 0.7103, 0.8977, 0.6611], ["O", 0.7446, 0.3475, 0.8523], ["O", 0.3727, 0.9667, 0.823], ["Nb", 0.6846, 0.5122, 0.6801], ["O", 0.6358, 0.3644, 0.9114], ["Al", 0.0658, 0.4922, 0.7866], ["O", 0.9829, 0.0425, 0.9599], ["O", 0.2058, 0.7863, 0.6593], ["Nb", 0.4296, 0.4617, 0.8335], ["O", 0.8566, 0.3283, 0.9182], ["O", 0.2058, 0.6114, 0.8098], ["O", 0.7797, 0.1442, 0.9645], ["O", 0.65, 0.6569, 0.7055], ["O", 0.0305, 0.0407, 0.8518], ["O", 0.3138, 0.9475, 0.9068], ["O", 0.06, 0.4898, 0.6561], ["O", 0.8953, 0.9132, 0.7151], ["Al", 0.5793, 0.3462, 0.7789], ["O", 0.3936, 0.6623, 0.9614], ["Al", 0.0305, 0.4764, 0.9238], ["O", 0.4244, 0.1607, 0.8583], ["Al", 0.4761, 0.7787, 0.8451], ["O", 0.7334, 0.5061, 0.8019], ["O", 0.683, 0.2991, 0.75], ["O", 0.4239, 0.7339, 0.7554], ["O", 0.4839, 0.0348, 0.9579], ["O", 0.8448, 0.7325, 0.7622], ["Al", 0.836, 0.8636, 0.678], ["Al", 0.8313, 0.2619, 0.8371], ["Al", 0.5483, 0.0269, 0.8001], ["O", 0.213, 0.0959, 0.8039], ["O", 0.4869, 0.3578, 0.7034], ["O", 0.975, 0.6032, 0.8265], ["O", 0.8192, 0.6489, 0.864], ["O", 0.9142, 0.2111, 0.8634], ["O", 0.6748, 0.0548, 0.7146], ["O", 0.1564, 0.4823, 0.7545], ["Al", 0.5332, 0.7397, 0.7831], ["O", 0.9161, 0.2445, 0.7539], ["O", 0.5689, 0.4532, 0.8608], ["Nb", 0.5466, 0.6874, 0.9405], ["O", 0.5413, 0.0036, 0.7611], ["Al", 0.5875, 0.2997, 0.875], ["O", 0.5613, 0.4882, 0.7579], ["Al", 0.3842, 0.1423, 0.8188], ["Al", 0.7067, 0.6168, 0.7393], ["O", 0.5279, 0.533, 0.6593], ["O", 0.0572, 0.2453, 0.7029], ["O", 0.2027, 0.0999, 0.7053]]}, "definitions": "The barrier for holes is the channel's valence edge less the insulator's, and that for electrons is the insulator's conduction edge less the channel's. By our own rule, the glass's valence edge passes over one filled level for every 20 anions, which in oxides usually puts it 0.2 to 0.7 eV under the highest, and with nitrogen can put it further. Its conduction edge passes over up to as many empty levels that are spread over fewer than ten atoms.", "run_times": ["r²SCAN and HSE06 on the channel's crystal (4 atoms): 11 s on 16 vCPUs (Intel Xeon).", "melt, quench and vibrations of the glass with PET-MAD, 6 runs (119 atoms): 934 to 1,156 s each on 4 vCPUs (Intel Xeon).", "r²SCAN relaxation of the glass in the DFT code, 6 runs (119 atoms): 106 to 622 s each on 16 vCPUs (AMD EPYC, Intel Xeon).", "levels of the glass in the DFT code, once with HSE06 and twice with dielectric-dependent PBE0, 6 runs (119 atoms): 239 to 442 s each on 16 vCPUs (AMD EPYC, Intel Xeon).", "melt and quench of the insulator on the channel with PET-MAD, 10 runs (301 atoms): 897 to 3,770 s each on 16 vCPUs (AMD EPYC, Intel Xeon).", "r²SCAN relaxation of the stack in the DFT code, 10 runs (391 atoms): 380 to 1,003 s each on 16 vCPUs (AMD EPYC, Intel Xeon)."]}